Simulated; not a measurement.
{"formula": "MnF2", "space_group": "P4_2/mnm", "property": "the electronic and static permittivities, Born charges and optical vibrations at Γ", "method": {"name": "the dielectric response, starting from the crystal as relaxed in LDA", "program": "our DFT code", "run_in": "LDA", "as_run": ["Our DFT code calculated the response to a field and the vibrations at Γ by perturbation theory in LDA, for the relaxed crystal, in its magnetic order."], "by_quantity": ["birefringence: LDA, of the electrons alone, at long wavelengths; in size", "refractive index: LDA, of the electrons alone, at long wavelengths"], "in_general": "Perturbation theory gives the electronic permittivity and, except in most magnets, the Born charges. Where it can't take the ground state's functional, another stands in. Harmonic vibrations give the ions' part. Against measurements, r²SCAN's electronic permittivity was typically 5% off (HSE06's 2%), at worst 31% high or 66% low, and the top frequency 3%. Across 120 crystals, r²SCAN's static permittivity was typically 4% off below 20, and 21% above. Our DFT code gives the electrons' response and force constants. A repeat uses VASP. Our own scripts take slopes where runs give only forces or Berry phases, impose symmetry and sum rules, find the modes, and apply Gonze and Lee's formulas."}, "notes": ["Our DFT code calculated the response to a field and the vibrations at Γ by perturbation theory in LDA, for the relaxed crystal, in its magnetic order."], "values": {"electronic_permittivity": 3.46, "static_permittivity": 9.5, "refractive_index": 1.859, "birefringence": 0.07, "lowest_optical_vibration_at_Γ_in_cm⁻¹": 45, "highest_vibration_at_Γ_without_the_longitudinal_shift_in_cm⁻¹": 468, "highest_vibration_at_Γ_with_the_longitudinal_shift_in_cm⁻¹": 490}, "structure": {"cell": {"a": 4.766, "c": 3.216}, "sites": [["Mn", "2a", 0, 0, 0], ["F", "4f", 0.3021, 0.3021, 0]], "relaxed_in": "LDA", "starting_structure": "a measured one from the Crystallography Open Database"}, "notes_on_the_results": {"notes": ["Electronic permittivity ε∞, with the ions held: 3.54 in the plane of a and b and 3.29 along c, with a mean of 3.46. Well below the gap and above the vibrations, the mean gives a refractive index of 1.859, and the birefringence is 0.070, with the lower index for a field along c.", "Born charges in e, as means over directions: Mn +2.49 (principal values +2.16, +2.61 and +2.70), F −1.24 (principal values −1.71, −1.35 and −0.68).", "Static permittivity, with the ions free and the cell held: 9.71 in the plane of a and b and 9.06 along c, with a mean of 9.49. Of the 6.04 that the ions add to the mean, 2.79 comes from the vibration at 145 cm⁻¹ (kinetic energy 76% F and 24% Mn), 1.92 from that at 275 cm⁻¹ (59% F and 41% Mn) and 1.31 from that at 384 cm⁻¹ (81% F and 19% Mn). The polar vibrations' mean frequency, weighted by what each adds and taken over inverse squares, is 190 cm⁻¹.", "Optical vibrations at Γ, without the longitudinal shift, in cm⁻¹: 45, 109, 145* (×2), 210, 228 (×2), 259* (×2), 275*, 320, 329, 384* (×2), 468. Those marked * are infrared-active. The lowest one's kinetic energy is 100% F, and the highest one's 100% F. With the field that a long polar wave brings, the highest frequency in any direction is 490 cm⁻¹, and that vibration's kinetic energy is 71% F and 29% Mn."]}, "run_times": {"this_calculation": ["Our DFT code, LDA DFPT Γ-point phonons, permittivity and Born charges with their ground state (6 atoms, 192 k-points, 768-point k-mesh for the field's response in a reduced basis, spin-polarised): 50 s on 16 vCPUs (Intel Xeon)."]}}